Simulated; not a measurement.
{"formula": "Ti2I3Br3", "space_group": "Pm", "property": "effective masses", "method": {"name": "r²SCAN+U+rVV10 without spin–orbit coupling or phonons, as the bare bands' conductivity masses, averaged over each edge's carriers at 300 K", "program": "The DFT code and BoltzTraP2 26.3.1"}, "notes": ["A carrier's mass is the harmonic mean over directions.", "The distance to the next band is the least at one k-point, among the states within 0.1 eV of the edge.", "Spin–orbit coupling on its heavy atoms can change the masses markedly.", "The moments are held in their order, which a real crystal may have lost at 300 K. Another order, even of nearly the same energy, can halve or double a heavy mass.", "Values are capped at 50 mₑ. A heavier mass is only rough, and the interpolation's noise can make it far too light.", "The magnetic cell is 4 times as large as the crystal's primitive cell. That folds the bands, so the next band can be the same one, brought from another wavevector.", "These masses can depend strongly on the U, and with the same U two codes differed by a quarter in one of our tests. Real carriers in such a crystal may hop as small polarons, which are left out.", "The remaining notes are on the crystal's structure and ground state.", "In our tests on five chlorides and bromides, the gap in r²SCAN with a U was up to 1.5 eV too narrow.", "r²SCAN+U+rVV10 can choose the wrong magnetic order, or give one to a crystal that really has none.", "A U can give moments to a compound with one d electron that really has none, as it does the metal SrVO₃, and VO₂, whose ions really pair."], "caution": "Some of these results are doubtful; see the notes after them.", "structure": {"cell": {"a": 6.766, "b": 6.403, "c": 6.987, "beta": 118.21}, "sites": [["Ti", "2c", 0, 0.2525, 0], ["I", "1a", 0.0205, 0, 0.6821], ["I", "1a", 0.3331, 0, 0.3188], ["I", "1b", 0.6644, 0.5, 0.6781], ["Br", "1a", 0.7052, 0, 0.0092], ["Br", "1b", 0.3011, 0.5, -0.0021], ["Br", "1b", 0.9812, 0.5, 0.2871]], "relaxed_in": "r²SCAN+U+rVV10 (U = 1.4 eV on Ti)", "starting_structure": "a calculated one from the Open Quantum Materials Database"}, "values": {"electron_mass_mₑ": 7.5, "electron_masses_by_direction_mₑ": {"along b": 3.1, "along a": 19, "normal to the ab plane": 39}, "electron_density_of_states_mass_mₑ": 11, "effective_density_of_conduction_states_at_300_K_per_cm3": 9.4e+20, "distance_to_the_next_conduction_band_of_its_spin_eV": 0.0, "hole_mass_mₑ": 3.9, "hole_masses_by_direction_mₑ": {"along b": 1.4, "along a": "over 50", "normal to the ab plane": "over 50"}, "hole_density_of_states_mass_mₑ": 6.5, "effective_density_of_valence_states_at_300_K_per_cm3": 4.1e+20, "distance_to_the_next_valence_band_of_its_spin_eV": 0.0}, "ground_state": {"method": "r²SCAN+U+rVV10", "program": "dft", "energy_above_hull_meV_per_atom": 22, "magnetic_order": "antiferromagnetic"}, "notes_on_the_results": {"notes": ["Two bands of one spin meet at the conduction bottom, to within 5 meV.", "Holes: 1.35 mₑ along b, 50 along a and 120 normal to the ab plane, with a harmonic mean of 3.89. Their density-of-states mass, with all bands and valleys, is 6.49 mₑ. At the edge's own wavevector, the next band of its spin lies 0.01 eV lower. Among the states within 0.1 eV of the edge, that vertical distance falls to zero."], "on_the_method": {"known_error": "We have no test on magnets or on bands as narrow as its electrons' and holes', whose masses depend strongly on the functional and the U, and whose real carriers often hop as small polarons."}}, "run_times": {"this_property": ["r²SCAN+U+rVV10 single point with band energies, 9 runs (32 atoms, 36 k-points, spin-polarised): from 55 s (bands at 1 k-point) to 9.5 min (bands at 160 k-points) on 16 vCPUs, summing to 56 min.", "BoltzTraP2, band interpolation and Boltzmann transport (32 atoms, 26 bands, 379 irreducible k-points): 4 s on 4 vCPUs (Intel Xeon).", "Together these used 15 vCPU-hours."]}}